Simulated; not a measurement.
{"material": "amorphous Sb₁₈Si₇Te₇₀Se₅", "nominal_atomic_percent": {"Sb": 18.0, "Se": 5.0, "Si": 7.0, "Te": 70.0}, "how_its_cells_were_made": "A learned potential (a NEP) cooled 6 melts of about 100 atoms (starting temperature 1200 K) at 0.7 K/ps, under 0.3 GPa, and another, PET-MAD, annealed them. VASP, in r²SCAN+rVV10 without spin, then relaxed each glass's atoms and volume at 0 K. The melts were cooled under a load, which was chosen to bring six trial glasses near their measured densities. So fast a quench leaves more disorder than a real glass has, and the composition may really crystallise or unmix.", "cell": "Number 6 of 6. One cell's values scatter about the glass's.", "atoms_in_the_cell": {"Sb": 18, "Se": 5, "Si": 7, "Te": 70}, "structure": {"method": "A learned potential's quench, last relaxed in r²SCAN+rVV10 by our DFT code.", "cubic_cell_side_angstrom": 15.266, "positions_angstrom": {"Sb": [[14.88, 1.76, 5.18], [0.94, 4.4, 11.97], [3.62, 9.23, 10.52], [14.76, 12.42, 5.77], [3.6, 5.79, 4.04], [0.96, 11.01, 12.69], [12.14, 2.44, 8.98], [13.22, 6.18, 1.68], [3.62, 1.23, 3.68], [4.83, 6.93, 7.51], [8.16, 4.75, 9.14], [7.85, 14.3, 3.61], [0.8, 4.57, 7.95], [5.96, 1.01, 10.03], [8.82, 13.69, 15.25], [9.66, 7.77, 2.97], [12.39, 13.38, 10.09], [9.32, 3.19, 12.24]], "Se": [[3.88, 11.24, 14.39], [1.68, 14.78, 8.88], [3.07, 10.84, 2.8], [3.77, 12.9, 10.98], [15.23, 10.21, 4.4]], "Si": [[13.05, 9.61, 4.72], [9.56, 7.75, 7.39], [4.29, 12.64, 3.55], [2.03, 14.41, 11.13], [3.48, 13.37, 8.74], [2.39, 11.69, 0.8], [4.22, 8.96, 14.14]], "Te": [[10.53, 3.56, 14.75], [0.91, 8.59, 8.63], [12.04, 11.71, 5.66], [5.76, 7.4, 4.77], [7.7, 8.01, 9.08], [12.09, 2.05, 3.58], [14.14, 3.37, 1.05], [10.94, 9.62, 13.99], [12.97, 15.06, 7.89], [9.98, 12.41, 8.91], [13.78, 5.27, 13.14], [6.15, 1.27, 5.13], [8.36, 10.46, 14.66], [0.09, 13.7, 12.56], [11.14, 1.02, 11.33], [2.84, 11.34, 7.35], [3.18, 1.11, 12.26], [12.25, 14.58, 3.04], [2.37, 2.39, 6.02], [6.21, 11.69, 4.82], [15.18, 6.77, 3.62], [7.32, 10.48, 2.1], [2.26, 7.16, 1.97], [0.82, 3.06, 3.0], [7.79, 0.24, 13.09], [10.66, 6.36, 14.52], [8.39, 1.84, 8.77], [14.25, 11.4, 9.26], [2.44, 14.22, 0.64], [9.59, 14.57, 5.83], [4.19, 3.12, 9.26], [5.06, 14.15, 1.61], [12.72, 0.33, 15.23], [13.49, 1.49, 12.74], [12.93, 7.6, 6.24], [11.64, 8.63, 8.46], [9.16, 9.23, 5.39], [5.56, 4.16, 7.1], [4.94, 4.08, 2.16], [5.65, 14.38, 7.89], [5.2, 9.98, 8.18], [14.98, 2.61, 10.01], [5.26, 3.8, 13.3], [9.5, 5.31, 6.71], [5.13, 7.88, 0.91], [7.15, 3.4, 3.57], [2.04, 7.18, 6.5], [2.85, 14.1, 5.02], [9.12, 0.74, 1.64], [8.73, 11.53, 11.15], [9.65, 8.92, 11.51], [2.29, 7.52, 13.06], [1.27, 2.3, 13.96], [9.53, 12.12, 2.59], [11.49, 13.33, 14.26], [14.93, 14.12, 3.47], [5.9, 9.32, 12.32], [13.75, 4.12, 6.41], [14.79, 7.57, 14.4], [7.22, 5.66, 12.73], [11.07, 5.38, 3.49], [13.9, 9.83, 11.52], [6.65, 2.01, 14.91], [7.92, 6.7, 15.2], [10.09, 1.96, 5.75], [0.11, 10.83, 0.14], [10.73, 5.04, 10.56], [14.83, 6.39, 9.73], [3.98, 6.45, 10.46], [12.04, 9.21, 2.35]]}}, "density": {"method": "The volume that VASP's r²SCAN+rVV10 gave after the learned potential's quench.", "known_error": "It was about 4% under the measured density in 32 chalcogenide glasses and films.", "g_per_cm3": 5.47}, "thermal_conductivity": {"method": "Calculated by the harmonic theory of Allen and Feldman, in r²SCAN+rVV10 without spin, by our plane-wave PAW DFT code. That relaxed the cell's atoms again at its volume, to 0.003 eV/Å, and found its force constants by perturbation theory, at 300 eV and Γ. They were interpolated to 4×4×4 wavevectors. The long-ranged forces of the Born charges are left out in this cell, where the filled and empty levels at that k-point, which may be a defect's, lie within 0.5 eV, and the levels there are smeared by 0.05 eV. A mode's diffusivity sums its couplings to the others by the heat flux, and we gave that sum's delta function a Gaussian's standard deviation of 0.27 meV, which is four spacings of the lower half of the modes. The modes have Bose–Einstein statistics, and the structure is frozen at every temperature. Anharmonicity, the long free paths of sound waves, any electrons' heat and a film's interfaces are left out.", "known_error": "It usually reads low, and it failed its check on changes. For about 35 chalcogenide glasses and films at room temperature, it gave a median of about 0.75 of the measured value, and 0.6 to 1.15 for eight in ten. Most bulk selenides read about 0.7, as did Ge₂Sb₂Te₅, the best-measured film, while one laboratory's films and two Te-rich glasses mostly read high. It followed the changes among bulk Ge–Ga–Se glasses, but among like tellurides it did worse than assuming none. Other temperatures are unchecked, and many such glasses soften or crystallise below 600 K.", "cautions": ["Some of these results are doubtful; see the notes after them."], "at_300_k_w_per_m_k": 0.137, "along_x_y_and_z_at_300_k_w_per_m_k": [0.129, 0.15, 0.131], "by_temperature_w_per_m_k": {"100 K": 0.13, "150 K": 0.134, "200 K": 0.135, "250 K": 0.136, "300 K": 0.137, "400 K": 0.137, "500 K": 0.137, "600 K": 0.137}, "notes_on_the_results": {"cautions": ["In this cell, some interpolated modes away from Γ are imaginary, and are left out."]}}, "run_times": ["r²SCAN+rVV10 relaxation, perturbation theory and Allen–Feldman sums in our DFT code (100 atoms): 3,415 s on 16 vCPUs (AMD EPYC)."]}